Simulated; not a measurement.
{"formula": "TlVAsI6", "space_group": "P312", "property": "refractive index and optical absorption", "method": {"name": "r²SCAN+U+rVV10 by independent particles, moved to HSE06's gap, without excitons, local fields, phonons or spin–orbit coupling", "program": "dft", "known_error": "We have no test on magnets, and in our tests on 54 other crystals with direct gaps over 1.2 eV, it missed the refractive index measured below the gap by 3% on average."}, "notes": ["In a magnet one shift for all transitions is crude, and those within an ion's own shell, which colour many such crystals, are missing. If p, d or f levels of Tl and I form a band edge, spin–orbit coupling mixes them, which can brighten a weak or forbidden transition, though not one that parity forbids.", "Spin–orbit coupling, which is left out, narrows the band gap by an estimated 0.13 eV, and may move the onsets by as much.", "HSE06 can hold up moments and open a false gap in a compound that is really a metal, as many with one d electron or a mixed valence are.", "The onsets share the error of HSE06's gap. In our tests on 44 magnetic insulators of 3d metals, HSE06 missed the measured gap, mostly an edge of absorption, by 0.7 eV on average, and was usually too wide.", "The remaining notes are on the crystal's structure and ground state.", "In our tests on five chlorides and bromides, the gap in r²SCAN with a U was up to 1.5 eV too narrow.", "With spin–orbit coupling a gap in r²SCAN+U+rVV10 is usually too narrow, so it needn't be nearer the real one than the gap without.", "r²SCAN+U+rVV10 can choose the wrong magnetic order, or give one to a crystal that really has none."], "caution": "Some of these results are doubtful; see the notes after them.", "values": {"refractive_index_at_long_wavelengths": 2.52, "electronic_permittivity": 6.37, "refractive_index_at_589_nm": 2.85, "refractive_index_at_589_nm_by_polarisation": {"across c": 2.87, "along c": 2.8}, "birefringence_at_long_wavelengths": 0.042, "birefringence_at_589_nm": 0.077, "abbe_number": null, "onset_of_direct_absorption_at_1_per_μm_eV": 2.38, "onset_above_band_gap_eV": 0.13, "onset_of_direct_absorption_at_10_per_μm_eV": 3.0, "direct_absorption_at_589_nm_per_μm": 0, "efficiency_of_an_ideal_solar_cell_0.5_μm_thick_by_direct_absorption_percent": 13.9}, "structure": {"cell": {"a": 7.361, "c": 7.405}, "sites": [["Tl", "1a", 0, 0, 0], ["V", "1d", "1/3", "2/3", 0.5], ["As", "1f", "2/3", "1/3", 0.5], ["I", "6l", 0.0021, 0.3688, 0.7229]], "relaxed_in": "r²SCAN+U+rVV10 (U = 1 eV on V)", "starting_structure": "a calculated one from the Alexandria database"}, "ground_state": {"method": "r²SCAN+U+rVV10", "program": "dft", "energy_above_hull_meV_per_atom": 49, "magnetic_order": "antiferromagnetic"}, "notes_on_the_results": {"notes": ["Every transition is moved up by 0.60 eV, which makes the least direct gap 2.34 eV, as in HSE06. The band gap in HSE06 is 2.26 eV, and without phonons nothing is absorbed between the two.", "The transition across r²SCAN+U+rVV10's least direct gap is weak: its Kane energy 2|p|²/m is 0.02 eV, as a mean over polarisations (0.02 across c and 0.03 along c). The first transition at that point whose mean Kane energy is 1 eV or more lies 0.93 eV higher.", "The polarisations' onsets lie close together: their spread, from where one reaches 1 per μm to where all do, is 0.05 eV.", "Up to 9 eV, the mean ε₂, smoothed by 0.1 eV, has a peak of 11 at 3.7 eV.", "The mean index rises by 0.4188 from 656 to 486 nm, for an Abbe number of 4.4, which doesn't count, since the crystal absorbs at or near those wavelengths.", "Sunlight (AM1.5G) offers 9.7 mA/cm² above the band gap of 2.26 eV, of which a film 500 nm thick on a mirror, with no reflection at its front, absorbs 7.8 by direct transitions. With only the radiative loss of a perfect absorber with that gap, a film's efficiency would be 13.9%.", "The order of its spins splits polarisations that the given structure makes alike, so the spread of the onsets is unsure, and the birefringence may owe something to that order.", "The remaining notes are on the crystal's structure and ground state.", "The spins lie 7.4 Å or more apart and hardly couple, so they would be paramagnetic at all but the lowest temperatures.", "The ground state's band edges weren't searched for again with spin–orbit coupling, so its gap with that may be too wide."]}, "run_times": {"this_property": ["HSE06 single point with band energies (18 atoms, 12 k-points, bands at 8 k-points, spin-polarised): 2.7 min on 32 vCPUs (Intel Xeon).", "r²SCAN+U+rVV10 single point with independent-particle optics (18 atoms, 96 k-points, 270 bands, k·p interpolation between the k-points, spin-polarised): 6.3 min on 16 vCPUs (Intel Xeon).", "r²SCAN+U+rVV10 single point with independent-particle optics (18 atoms, 96 k-points, 1 k-point for the optics, 49 empty bands, spin-polarised): 4.2 min on 16 vCPUs (Intel Xeon).", "Together these used 4.2 vCPU-hours."]}}